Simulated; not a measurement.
{"formula": "CsCa(N3)3·H2O", "space_group": "P-1", "property": "point defect", "of": {"defect": "F on O's site"}, "method": {"name": "HSE06 supercell at one k-point, with the atoms held where r²SCAN left them after a search in PBEsol, and corrected for its size", "program": "VASP 6.6.1, with our DFT code for the band gap and the permittivities, and pydefect 0.10.1 for the correction"}, "notes": ["Charges from +1 to −1 were calculated, in a supercell of 84 atoms whose images lie 10.4 Å apart. There, at one mean-value k-point, away from Γ, VASP relaxed eleven defect structures with PBEsol, and then, with r²SCAN, the best at each charge that the defect held. A relaxation stops, often at its first step in the second functional, once it is predicted to gain under 4 meV more in the first or 8 meV in the second, and that gain is counted. One that runs out of steps may have up to 50 meV left. The size correction (after Kumagai and Oba) uses a static permittivity of 4.9 to 8.2 by axis.", "Only the nearest neighbours are listed, so longer bonds may be left out.", "The remaining notes are on the crystal's structure and ground state.", "r²SCAN makes azides too stable beside N₂. So an azide can seem stable though the real one would release energy by giving off N₂.", "The gap in r²SCAN is typically 20 to 30% too narrow, by our tests."], "caution": "Some of these results are doubtful; see the notes after them.", "structure": {"cell": {"a": 6.835, "b": 7.569, "c": 8.793, "alpha": 71.24, "beta": 82.72, "gamma": 80.39}, "sites": [["Cs", "2i", 0.2424, 0.1806, 0.0956], ["Ca", "2i", 0.3097, 0.1871, 0.6], ["O", "2i", 0.1075, 0.4019, 0.7208], ["N", "2i", 0.0408, 0.8172, 0.4472], ["N", "2i", 0.1852, 0.8664, 0.4661], ["N", "2i", 0.2297, 0.6192, 0.893], ["N", "2i", 0.2559, 0.7743, 0.8705], ["N", "2i", 0.2799, 0.9313, 0.8504], ["N", "2i", 0.3077, 0.436, 0.3387], ["N", "2i", 0.3326, 0.9187, 0.4826], ["N", "2i", 0.3905, 0.5704, 0.2908], ["N", "2i", 0.4709, 0.7044, 0.2421], ["H", "2i", 0.026, 0.5419, 0.3113], ["H", "2i", 0.1565, 0.4909, 0.7612]], "relaxed_in": "r²SCAN", "starting_structure": "a measured one from the Crystallography Open Database"}, "values": {"host_band_gap_eV": 5.41, "stable_charges": [1, -1], "transition_levels": [{"charges": "+1/-1", "above_valence_band_eV": 2.49, "below_conduction_band_eV": 2.92}]}, "ground_state": {"method": "r²SCAN", "program": "our DFT code", "energy_above_hull_meV_per_atom": 206, "magnetic_order": "none"}, "notes_on_the_results": {"notes": ["VASP then ran HSE06 on three of the defect's structures and on the perfect cell, with the atoms held. Those are the states that were stable in r²SCAN or might become so, and the hybrid hasn't tested any other charge. The valence-band top is the perfect cell's highest level, moved by r²SCAN's step from its k-point to the true top, and the gap of 5.4 eV is HSE06's by our DFT code.", "As the Fermi level rises through the gap, the defect's charge goes from +1 to −1. (+1/−1) lies 2.49 eV above the valence-band top and 2.92 eV below the conduction-band bottom. It takes more than one electron at once (negative U), and there the charge 0 lies 0.25 eV higher.", "Counting from the valence-band top, the study from r²SCAN's energies, in the same gap, has (+1/−1) at 2.33 eV.", "At a charge of +1, it has 2 H at 1.37 to 1.39 Å, where O had 2 H at 0.98 Å. At a charge of −1, it has 1 Ca at 2.14 Å, where O had 2 H at 0.98 Å (of which 2 H are now 2.88 to 3.01 Å away), and lies 1.9 Å off the site, and one H atom has moved 1.0 Å off its site.", "At a charge of +1, HSE06 leaves a force of 0.7 eV/Å, net of any in the perfect cell, on an atom, so that state might gain up to some tenths of an eV by relaxing.", "HSE06 often makes so wide a gap too narrow, by a few tenths of an eV or, in the widest, by over 2 eV, so levels may lie further from one edge or both than is given, and one just inside the true gap may be missed."], "on_the_method": {"known_error": "Twenty donors' levels were 0.13 eV from measured ones on average, but the eight deeper than 0.1 eV were 0.3 off and the worst 1.2."}}, "run_times": {"this_property": ["Our DFT code, r²SCAN single point (28 atoms, 24 k-points): 19 s on 4 vCPUs (AMD EPYC).", "Our DFT code, HSE06 single point with band energies (28 atoms, 18 k-points, bands at 2 k-points): 2.5 min on 16 vCPUs (AMD EPYC).", "Our DFT code, r²SCAN single point with band energies (28 atoms, 48 k-points, bands at 4 k-points): 9 s on 16 vCPUs (AMD EPYC).", "Our DFT code, r²SCAN DFPT Γ-point phonons, permittivity and Born charges with their ground state (28 atoms, 24 k-points, further k-points of its own for the field's response): 71 s on 16 vCPUs (AMD EPYC).", "pydefect, finite-size charge corrections, 12 runs: 2 to 3 s each on 4 vCPUs (AMD EPYC), summing to 33 s.", "Its runs, timed or not, include those on the perfect crystal, and the semilocal search for the defect's structures."]}}